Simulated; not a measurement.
{"formula": "V5MnRu6", "space_group": "Cmmm", "property": "magnetic ground state among collinear orders", "method": {"name": "r²SCAN", "program": "dft", "known_error": "On metals of V to Ni other than oxides and halides in our tests, it told rightly whether a magnet has a net moment or is an antiferromagnet in 82 of 96, made strong magnets' net moments 14% too large on average, and gave moments to 13 of 22 that have no magnetic order. Its competing phases and elements may have used any of our builds. Put on one zero, their energies agreed within 0.13 meV per atom in nine of ten, but about one magnetic run in fifty ended in another state."}, "notes": ["The moments are spins alone, and a site's is that within a sphere whose radius is about 0.4 of its atom's shortest bond.", "A label such as V1 counts that element's sites, in the structure's order.", "The polarisation is averaged over about 0.1 eV.", "Moments that are too large can reverse the polarisation's sign, as they do in iron.", "In our tests r²SCAN made most magnetic metals' net moments too large, a few by over half. A weak moment can be several times too large, and even a large one may not be real."], "caution": "Some of these results are doubtful; see the notes after them.", "values": {"magnetic_order": "ferromagnetic", "kind_of_order_is_decided_in_this_method": true, "net_moment_μB_per_formula_unit": 6.81, "magnetisation_T": 0.49, "site_moments_μB": {"V1": 0.69, "V2": 0.7, "V3": 0.49, "Mn": 3.74, "Ru1": 0.04, "Ru2": -0.1}, "spin_polarisation_at_fermi_level_percent": 64, "list_of_orders": [{"order": "parallel spins", "energy_meV_per_magnetic_atom": 0}, {"order": "spins opposed in none of the Mn–Mn pairs at 4.23 Å, all at 5.99 Å and none at 6.69 Å", "energy_meV_per_magnetic_atom": 12.6}, {"order": "spins opposed in none of the Mn–Mn pairs at 4.23 Å, half at 5.99 Å and none at 6.69 Å", "energy_meV_per_magnetic_atom": 17.1}, {"order": "spins opposed in all of the Mn–Mn pairs at 4.23 Å, all at 5.99 Å and half at 6.69 Å", "energy_meV_per_magnetic_atom": 17.6}]}, "structure": {"cell": {"a": 4.233, "b": 12.693, "c": 5.995}, "sites": [["V", "2a", 0, 0, 0], ["V", "4i", 0, 0.3324, 0], ["V", "4j", 0, 0.3378, 0.5], ["Mn", "2d", 0, 0, 0.5], ["Ru", "4l", 0, 0.5, 0.2465], ["Ru", "8n", 0, 0.1693, 0.2509]], "relaxed_in": "r²SCAN", "starting_structure": "a calculated one from the Alexandria database"}, "ground_state": {"method": "r²SCAN", "program": "dft", "energy_above_hull_meV_per_atom": 14}, "notes_on_the_results": {"notes": ["By their coarse meshes of k-points, the list's energies can be several meV off.", "This is the lowest state found from eight collinear starts. The list's distances and energies, per magnetic atom, are from rougher runs with fewer k-points, on the structure relaxed from parallel spins. With the two compared states relaxed and with the full k-points, the best other state lies 7.1 meV per magnetic atom higher. The list leaves out further states, from +25 up. The atoms that count as magnetic here are 3/5 of the V and all of the Mn."]}}